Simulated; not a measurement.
{"formula": "MoO2", "space_group": "P2_1/c", "property": "relaxed structure and ground state", "method": {"name": "PBEsol", "program": "dft", "in_general": "The crystal is relaxed with density functional theory in a plane-wave PAW code, using PBEsol, a GGA functional, with spin. DFT starts from a learned potential's guess (PET-MAD or PET-OMat) where that lies near the starting structure, and from the starting structure too where the guess goes far. A few collinear magnetic orders are tried wherever a moment survives, and the relaxation keeps the starting symmetry unless such an order lowers it. All this is at 0 K, for perfectly ordered crystals, without zero-point energy, spin–orbit coupling, a Hubbard U or long-range dispersion forces."}, "values": {"volume_Å3_per_atom": 10.84, "density_g_per_cm3": 6.53, "formation_energy_eV_per_atom": -2.024, "band_gap_eV": 0.0, "magnetic_order": "none"}, "structure": {"cell": {"a": 5.528, "b": 4.856, "c": 5.615, "beta": 120.33}, "sites": [["Mo", "4e", 0.2313, 0.0067, 0.2159], ["O", "4e", 0.1113, 0.7185, 0.3783], ["O", "4e", 0.3912, 0.1981, 0.5928]], "relaxed_in": "PBEsol", "starting_structure": "a calculated one from the Materials Project", "before_relaxation": {"space_group": "P2_1/c", "cell": {"a": 5.541, "b": 4.869, "c": 5.641, "beta": 120.18}, "sites": [["Mo", "4e", 0.2299, 0.0078, 0.2132], ["O", "4e", 0.1118, 0.719, 0.3777], ["O", "4e", 0.3906, 0.1979, 0.5917]]}}, "notes_on_the_results": {"notes": ["Relaxed MoO₂: space group P2_1/c, 12 atoms in the primitive cell, 10.84 Å³ per atom, 6.53 g/cm³", "Neighbours: Mo has 6 O at 1.96 to 2.06 Å and 1 Mo at 2.48 Å [MoO₆ octahedron, angles 83 to 103°]. O1 has 3 Mo (1 at 1.96, 1 at 1.98 and 1 at 1.99 Å). O2 has 3 Mo (1 at 1.98 and 2 at 2.06 Å).", "Formation energy: −2.024 eV per atom, from bcc Mo (space group Im-3m) and O₂ molecules.", "Magnetism: no moments. No lower state came from starting with parallel or opposed spins.", "Band gap (PBEsol): none, so it is a metal. Its electrons could fill whole bands, but these overlap the next by at least 1.10 eV. The density of states at the Fermi level, averaged over about 0.1 eV, is 0.18 per eV per atom."]}, "run_times": {"this_calculation": ["PBEsol single point, 10 runs: from 5 s (12 atoms, 126 k-points, light settings) to 54 s (12 atoms, 672 k-points) on 4 vCPUs, summing to 3.0 min.", "PBEsol single point (24 atoms, 72 k-points, spin-polarised, light settings): 6 s on 16 vCPUs (AMD EPYC).", "PBEsol relaxation (12 atoms, 288 k-points, 7 steps): 7 s on 16 vCPUs (AMD EPYC).", "PBEsol single point with band energies (12 atoms, 320 k-points, bands at 510 k-points): 14 s on 16 vCPUs (Intel Xeon).", "Together these used 19 vCPU-minutes."]}}